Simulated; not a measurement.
{"material": "amorphous SiO₂/largely crystalline HfO₂ with an oxide layer of 50% Be and 50% P, at 3.6×10¹⁴ cations/cm²", "family": "thinner and thicker dipole layers between amorphous silica and largely crystalline hafnia", "design": {"dopant": "P", "codopant": "Be", "share": 50, "cations": 4}, "added_cations_1e14_per_cm2": {"Be": 1.81, "P": 1.81}, "method": "Learned potentials made this structure. NEP89 quenched the two films, and PET-MAD relaxed them, and then, with every mass set to 25 u, melted the middle of the stack at 5000 K, held it at 3200 K for 4.5 ps, cooled it to 1400 K in 9 ps and then to 100 K, and relaxed it. r²SCAN at 500 eV (PAW, Γ point, dipole correction) then relaxed it for up to 12 steps, towards 0.12 eV/Å. Atoms tagged 0 stayed where the potentials put them, and those tagged 2 moved as one body. The undoped stacks' and crystalline oxides' values were calculated beforehand in the DFT code, with the same PAW files. A threshold shift is the vacuum step of a blank, which is the same stack with a layer of HfO₂, less this stack's. In trials with P alone, at eight cations a cell, no chain of bonds joined the silica to the hafnia in 3 of 16 cells. The shift of such a cell is that of two separate faces with the oxide between them, and not of a bonded gate stack. The blank's layer has as many cations as this one. What HSE06 adds to the blank is taken from a blank with eight. No cell was tested for whether bonds still join the silica to the hafnia.", "check_against_measurements": "At this dose the method failed its check. With La, Al and Y, mean shifts from the blank were 0.165 V off, where predicting no shift gives 0.166, though the three came out in the measured order. From the stack with no layer, which wasn't the check's zero, they were 0.05 V off. The measured values were interpolated or scaled from other doses, and the other elements and quantities are unchecked at this one. No measured shift was compared for Be. No measured shift was compared for P.", "limits": "There is no silicon channel, gate metal or fixed charge, and the layer was put at the interface by hand. The potentials have no explicit long-range electrostatics. PET-MAD's energies favour large dipoles more than r²SCAN's do, so it probably exaggerates differences between layers. The slab's free faces can set its gap. The melt's height is fixed by an assumed volume for each oxide, which the added thickness mostly repeats.", "note": "This is one small glass. Its step scatters from glass to glass by 0.6 to 1.2 V, depending on the layer, so only the mean of many is a prediction. A state's shares are as the DFT code divides it among the atoms, and another division would give other shares.", "zero_of_the_shifts": "The blank only adds HfO₂ to HfO₂, which should shift nothing, yet its vacuum step lies 0.21 ± 0.05 V from that of the stack with no layer, for an unknown cause. So the zero of these shifts is unsure by about that much, and those from the blank were mostly more negative than the measured ones. This layer's mean shift is negative from the blank and positive from the stack with no layer, so the calculation doesn't show which way it moves a threshold.", "threshold_shift_of_all_cells_V": {"mean": -0.17, "standard_error": 0.089, "cells": 127, "mean_from_the_stack_with_no_layer": 0.041}, "r2SCAN": {"vacuum_step_hafnia_less_silica_eV": -1.043, "slab_gap_eV": 3.999, "highest_filled_state_shares": {"Si": 0.0, "O": 0.95, "Hf": 0.05, "P": 0.0, "Be": 0.0}, "lowest_empty_state_shares": {"Si": 0.0, "O": 0.42, "Hf": 0.57, "P": 0.01, "Be": 0.0}, "threshold_shift_V": -0.313, "largest_force_left_eV_per_angstrom": 0.118, "dopants": {"Be": {"effective_coordination_number": 2.81, "oxygen_bond_angstrom": 1.532, "share_of_its_oxygens_on_Si": 1.0, "share_of_its_oxygens_on_Hf": 0.5}, "P": {"effective_coordination_number": 3.97, "oxygen_bond_angstrom": 1.548, "share_of_its_oxygens_on_Si": 0.0, "share_of_its_oxygens_on_Hf": 1.0}}, "Si_O_Si_bridges": 40, "oxygens_on_one_Si": 16, "O_O_bonds": 0}, "structure_from_the_learned_potentials": {"cell_angstrom": [10.5, 10.5, 28.0], "elements": "Si Si O O O O Si Si O Si Si Si O O Si O O O O O Si Si Si O Si Si O O Si Si O Si O O O O O Si Si O O O O O O O O O O O Si O Si O O O Si O O O Si O O O O O O O O Si Si O O O O O O O O Hf Hf O Hf Hf O O Hf O O Hf Hf O O O Hf O O O O O O O Hf O O Hf Hf Hf Hf O O Hf Hf O O O Hf Hf O O O O O O Hf O O Hf Hf O O O O Hf O O Hf O O O Hf O Hf O O O O O P Be O Be P O O", "tags": "01010001011101111101010101100000111011110001101110110101101000011001101012222211222222211221121212121111111222211221222111212212121221111122111111111111111", "positions_angstrom": [[0.085, 1.847, 6.398], [1.098, 8.221, 9.45], [5.733, 1.923, 9.061], [1.418, 1.255, 10.912], [9.48, 2.924, 5.767], [9.494, 8.159, 6.338], [8.336, 3.964, 6.394], [2.079, 10.388, 11.509], [6.788, 7.422, 6.108], [3.129, 3.99, 11.195], [6.881, 1.895, 10.218], [2.24, 2.459, 15.954], [6.843, 3.628, 5.819], [1.974, 10.309, 13.11], [4.588, 8.781, 11.214], [3.572, 5.471, 10.847], [4.033, 7.607, 12.255], [0.675, 6.493, 15.338], [8.656, 5.58, 6.29], [8.338, 7.117, 13.66], [0.212, 9.227, 6.689], [0.542, 2.614, 11.309], [4.4, 2.756, 8.666], [10.272, 2.332, 12.673], [8.275, 7.118, 6.77], [8.768, 7.548, 9.867], [1.409, 9.102, 10.763], [4.267, 8.167, 5.327], [3.259, 9.254, 6.077], [3.869, 7.798, 8.445], [1.657, 8.867, 5.966], [5.261, 3.991, 6.08], [6.229, 3.378, 13.867], [8.354, 6.499, 11.048], [10.373, 9.048, 14.099], [4.216, 2.88, 5.455], [3.695, 10.124, 11.19], [7.427, 9.709, 11.624], [8.922, 6.077, 12.506], [3.524, 3.076, 9.936], [1.594, 2.156, 5.849], [10.28, 0.24, 6.202], [2.362, 7.375, 8.873], [4.743, 8.054, 9.776], [1.684, 2.02, 14.507], [8.092, 7.309, 8.39], [8.278, 1.643, 9.453], [3.796, 3.347, 12.53], [6.76, 3.25, 11.129], [3.715, 9.208, 7.648], [6.746, 4.115, 12.501], [8.354, 9.021, 10.459], [5.203, 6.975, 6.006], [8.248, 4.656, 12.824], [8.313, 3.641, 7.974], [8.122, 9.677, 13.086], [8.836, 8.658, 14.118], [0.012, 2.103, 8.0], [10.356, 7.249, 9.775], [4.516, 6.73, 7.446], [3.172, 1.799, 6.126], [5.078, 5.465, 5.38], [3.427, 1.845, 7.737], [0.047, 6.107, 12.722], [10.067, 3.28, 10.177], [3.462, 0.288, 5.57], [4.916, 3.97, 7.693], [6.073, 8.867, 11.777], [6.867, 0.67, 11.265], [9.313, 2.744, 8.868], [1.034, 5.668, 13.944], [0.502, 9.185, 8.308], [5.682, 5.378, 12.449], [4.318, 4.317, 20.86], [1.841, 2.561, 22.618], [4.65, 6.066, 22.672], [9.9, 2.559, 22.673], [1.841, 6.064, 22.619], [3.046, 10.058, 18.875], [6.811, 6.823, 15.69], [3.207, 9.563, 21.145], [7.09, 9.565, 22.617], [5.795, 7.812, 22.247], [0.544, 4.309, 22.248], [4.318, 0.814, 20.861], [1.79, 7.814, 20.659], [0.543, 7.81, 22.246], [4.983, 0.332, 17.389], [5.813, 2.968, 18.129], [0.546, 0.81, 22.248], [8.458, 9.562, 21.145], [4.246, 6.042, 19.155], [2.469, 8.518, 15.176], [9.57, 0.811, 20.86], [4.03, 4.453, 17.958], [7.04, 7.81, 20.66], [5.706, 8.25, 14.775], [1.841, 9.562, 22.618], [10.32, 1.287, 18.12], [7.092, 6.065, 22.619], [8.412, 5.475, 16.422], [0.441, 9.04, 16.968], [7.5, 4.284, 18.123], [2.652, 5.718, 13.811], [5.892, 5.404, 17.412], [1.797, 7.49, 16.881], [4.439, 4.142, 14.165], [3.206, 6.066, 21.145], [5.793, 0.812, 22.247], [4.649, 9.563, 22.672], [7.088, 2.562, 22.617], [1.177, 10.248, 14.914], [3.998, 7.522, 14.288], [9.901, 6.06, 22.67], [1.79, 4.313, 20.662], [5.439, 9.22, 19.08], [8.457, 2.56, 21.146], [8.457, 6.061, 21.145], [4.647, 2.566, 22.673], [8.536, 9.415, 18.988], [3.077, 2.697, 18.908], [8.0, 0.932, 17.067], [9.568, 4.308, 20.861], [8.081, 2.553, 19.093], [3.207, 2.565, 21.145], [7.04, 0.812, 20.661], [2.648, 5.662, 17.128], [5.792, 4.314, 22.248], [10.407, 4.906, 16.524], [7.038, 4.314, 20.662], [6.906, 7.818, 17.375], [1.79, 0.815, 20.66], [9.568, 7.812, 20.858], [9.139, 8.197, 17.626], [0.055, 6.569, 17.768], [4.983, 5.9, 15.052], [6.661, 1.17, 18.564], [0.404, 4.252, 14.537], [4.319, 7.815, 20.858], [9.9, 9.56, 22.672], [1.791, 1.243, 18.556], [9.116, 3.157, 16.858], [5.975, 7.135, 18.975], [2.309, 0.924, 16.601], [10.04, 1.079, 15.641], [1.555, 3.868, 11.514], [7.888, 6.074, 19.046], [3.664, 3.29, 15.887], [4.342, 9.624, 18.067], [4.568, 6.131, 11.691], [8.405, 8.462, 15.675], [0.466, 2.784, 13.907], [9.392, 1.594, 16.922], [1.251, 3.284, 16.943], [3.863, 8.358, 17.337]]}, "structure_after_r2SCAN": {"cell_angstrom": [10.5, 10.5, 28.0], "elements": "Si Si O O O O Si Si O Si Si Si O O Si O O O O O Si Si Si O Si Si O O Si Si O Si O O O O O Si Si O O O O O O O O O O O Si O Si O O O Si O O O Si O O O O O O O O Si Si O O O O O O O O Hf Hf O Hf Hf O O Hf O O Hf Hf O O O Hf O O O O O O O Hf O O Hf Hf Hf Hf O O Hf Hf O O O Hf Hf O O O O O O Hf O O Hf Hf O O O O Hf O O Hf O O O Hf O Hf O O O O O P Be O Be P O O", "tags": "01010001011101111101010101100000111011110001101110110101101000011001101012222211222222211221121212121111111222211221222111212212121221111122111111111111111", "positions_angstrom": [[0.085, 1.847, 6.398], [1.094, 8.213, 9.445], [5.733, 1.923, 9.061], [1.42, 1.232, 10.905], [9.48, 2.924, 5.767], [9.494, 8.159, 6.338], [8.336, 3.964, 6.394], [2.093, 10.368, 11.495], [6.788, 7.422, 6.108], [3.09, 3.978, 11.197], [6.882, 1.884, 10.211], [2.141, 2.443, 15.897], [6.843, 3.628, 5.819], [1.986, 10.265, 13.096], [4.597, 8.769, 11.212], [3.49, 5.475, 10.876], [4.015, 7.604, 12.241], [0.575, 6.467, 15.291], [8.656, 5.58, 6.29], [8.291, 7.133, 13.601], [0.212, 9.227, 6.689], [0.518, 2.573, 11.295], [4.4, 2.756, 8.666], [10.196, 2.268, 12.623], [8.275, 7.118, 6.77], [8.769, 7.541, 9.859], [1.418, 9.083, 10.76], [4.267, 8.167, 5.327], [3.259, 9.254, 6.077], [3.869, 7.798, 8.445], [1.657, 8.867, 5.966], [5.261, 3.991, 6.08], [6.192, 3.395, 13.86], [8.325, 6.47, 11.0], [10.337, 9.01, 14.082], [4.216, 2.88, 5.455], [3.711, 10.117, 11.18], [7.423, 9.696, 11.618], [8.881, 6.076, 12.466], [3.519, 3.091, 9.93], [1.594, 2.156, 5.849], [10.28, 0.24, 6.202], [2.362, 7.375, 8.873], [4.743, 8.036, 9.776], [1.602, 2.015, 14.443], [8.092, 7.309, 8.39], [8.284, 1.638, 9.451], [3.771, 3.337, 12.524], [6.769, 3.224, 11.132], [3.715, 9.208, 7.648], [6.719, 4.11, 12.487], [8.378, 9.007, 10.478], [5.203, 6.975, 6.006], [8.216, 4.662, 12.817], [8.313, 3.641, 7.974], [8.093, 9.7, 13.091], [8.792, 8.654, 14.106], [0.012, 2.103, 8.0], [10.356, 7.238, 9.771], [4.516, 6.73, 7.446], [3.172, 1.799, 6.126], [5.078, 5.465, 5.38], [3.427, 1.845, 7.737], [0.002, 6.118, 12.668], [10.072, 3.285, 10.166], [3.462, 0.288, 5.57], [4.916, 3.97, 7.693], [6.087, 8.825, 11.763], [6.843, 0.637, 11.227], [9.313, 2.744, 8.868], [0.966, 5.655, 13.898], [0.502, 9.185, 8.308], [5.667, 5.366, 12.374], [4.126, 4.33, 20.782], [1.649, 2.575, 22.539], [4.458, 6.08, 22.593], [9.708, 2.572, 22.594], [1.649, 6.077, 22.54], [2.901, 10.054, 18.797], [6.712, 6.835, 15.622], [3.015, 9.576, 21.066], [6.898, 9.578, 22.538], [5.603, 7.826, 22.168], [0.352, 4.322, 22.169], [4.126, 0.828, 20.782], [1.598, 7.827, 20.581], [0.351, 7.823, 22.168], [4.827, 0.332, 17.288], [5.67, 2.964, 18.049], [0.354, 0.823, 22.169], [8.266, 9.576, 21.066], [4.096, 6.038, 19.111], [2.383, 8.516, 15.214], [9.378, 0.824, 20.781], [3.911, 4.436, 17.932], [6.848, 7.823, 20.581], [5.592, 8.269, 14.74], [1.649, 9.575, 22.539], [10.166, 1.276, 18.038], [6.9, 6.078, 22.541], [8.263, 5.466, 16.368], [0.308, 8.972, 17.028], [7.343, 4.302, 18.057], [2.584, 5.714, 13.792], [5.737, 5.418, 17.362], [1.662, 7.442, 16.869], [4.392, 4.11, 14.164], [3.015, 6.079, 21.067], [5.601, 0.826, 22.169], [4.457, 9.576, 22.593], [6.896, 2.575, 22.538], [1.131, 10.229, 14.869], [3.896, 7.521, 14.267], [9.709, 6.074, 22.591], [1.598, 4.326, 20.583], [5.332, 9.324, 19.059], [8.265, 2.573, 21.067], [8.266, 6.074, 21.066], [4.455, 2.579, 22.594], [8.356, 9.433, 18.91], [2.913, 2.684, 18.846], [7.862, 0.927, 16.968], [9.376, 4.322, 20.782], [7.921, 2.558, 19.008], [3.015, 2.578, 21.066], [6.848, 0.825, 20.582], [2.582, 5.648, 17.039], [5.6, 4.327, 22.17], [10.272, 4.865, 16.442], [6.846, 4.327, 20.583], [6.76, 7.833, 17.304], [1.598, 0.828, 20.582], [9.376, 7.825, 20.779], [8.996, 8.139, 17.638], [-0.058, 6.467, 17.719], [4.93, 5.901, 14.959], [6.531, 1.148, 18.476], [0.312, 4.235, 14.456], [4.127, 7.828, 20.78], [9.708, 9.573, 22.593], [1.626, 1.234, 18.486], [8.988, 3.132, 16.75], [5.781, 7.184, 18.88], [2.183, 0.907, 16.544], [9.936, 1.037, 15.562], [1.526, 3.82, 11.548], [7.736, 6.112, 18.967], [3.57, 3.256, 15.855], [4.223, 9.645, 18.024], [4.535, 6.126, 11.668], [8.345, 8.42, 15.651], [0.371, 2.758, 13.852], [9.259, 1.57, 16.819], [1.135, 3.27, 16.87], [3.824, 8.303, 17.378]]}, "run_times": ["melt and quench of 2 cells with the learned potential PET-MAD, 64 runs (155 atoms): 3,953 to 5,178 s each on 4 vCPUs (AMD EPYC).", "r²SCAN relaxation, 128 runs (155 atoms): 99 to 904 s each on 16 vCPUs (AMD EPYC, Intel Xeon).", "HSE06 single point, 3 runs (155 atoms): 358 to 512 s each on 16 vCPUs (AMD EPYC)."]}